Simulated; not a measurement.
{"formula": "C13H22N2O", "space_group": "P-1", "property": "band gap", "method": {"name": "HSE06, without phonons or spin–orbit coupling, but for the values that name the coupling", "program": "dft", "known_error": "In our tests on crystals of molecules or rare-gas atoms, HSE06's gap was 2 to 4.6 eV narrower than our G₀W₀'s and 3.8 narrower than one measured band gap, though 0.3 above one edge of absorption."}, "notes": ["Coordinates of k are in the reciprocal axes of the conventional cell."], "structure": {"cell": {"a": 5.588, "b": 9.941, "c": 10.511, "alpha": 86.77, "beta": 81.09, "gamma": 87.66}, "sites": [["C", "2i", 0.0271, 0.1619, 0.2293], ["C", "2i", 0.0864, 0.7215, 0.9732], ["C", "2i", 0.0894, 0.7121, 0.8285], ["C", "2i", 0.1692, 0.2544, 0.9552], ["C", "2i", 0.2523, 0.3144, 0.5188], ["C", "2i", 0.2857, 0.1401, 0.1599], ["C", "2i", 0.2871, 0.1298, 0.0156], ["C", "2i", 0.2858, 0.4017, 0.6296], ["C", "2i", 0.3667, 0.3199, 0.7439], ["C", "2i", 0.4069, 0.7679, 0.3036], ["C", "2i", 0.4365, 0.4113, 0.8431], ["C", "2i", 0.4793, 0.2278, 0.4764], ["C", "2i", 0.4489, 0.8579, 0.4098], ["H", "2i", -0.0103, 0.6237, 0.8115], ["H", "2i", 0.0267, 0.1715, 0.3326], ["H", "2i", 0.0095, 0.2814, 0.795], ["H", "2i", 0.0792, 0.9265, 0.7805], ["H", "2i", 0.0995, 0.2481, 0.5493], ["H", "2i", 0.1647, 0.6298, 0.0149], ["H", "2i", 0.1186, 0.4594, 0.6628], ["H", "2i", 0.1953, 0.8061, 0.9904], ["H", "2i", 0.1849, 0.0427, -0.0019], ["H", "2i", 0.2063, 0.3789, 0.4375], ["H", "2i", 0.2753, 0.6953, 0.7813], ["H", "2i", 0.2616, 0.6986, 0.3407], ["H", "2i", 0.3724, 0.0497, 0.1991], ["H", "2i", 0.285, 0.9195, 0.4399], ["H", "2i", 0.3498, 0.4129, 0.0422], ["H", "2i", 0.394, 0.2251, 0.1763], ["H", "2i", 0.3495, 0.8273, 0.2222], ["H", "2i", 0.4257, 0.475, 0.5965], ["H", "2i", 0.4066, 0.0726, 0.628], ["H", "2i", 0.4505, 0.1644, 0.3988], ["H", "2i", 0.371, 0.7065, 0.563], ["H", "2i", 0.4708, 0.1149, 0.9645], ["O", "2i", 0.4136, 0.4987, 0.1803], ["N", "2i", 0.1686, 0.2402, 0.8166], ["N", "2i", 0.3168, 0.3729, 0.9585]], "relaxed_in": "r²SCAN+rVV10", "starting_structure": "a measured one from the Crystallography Open Database"}, "values": {"band_gap_eV": 6.06, "gap_type": "indirect", "valence_top_at": "zone-boundary point k = (0.5, 0.5, 0.5)", "conduction_bottom_at": "zone-boundary point k = (0, 0.5, 0)", "least_direct_gap_eV": 6.1, "least_direct_gap_at": "zone-boundary point k = (0, 0.5, 0)", "band_gap_with_spin_orbit_eV": 6.06}, "ground_state": {"method": "r²SCAN+rVV10", "program": "dft", "energy_above_hull_meV_per_atom": 78, "band_gap_eV": 4.86, "magnetic_order": "none"}, "notes_on_the_results": {"notes": ["Spin–orbit coupling doesn't change the gap in r²SCAN on this structure, and so is taken not to change HSE06's.", "The remaining notes are on the crystal's structure and ground state.", "Its volume ends 8% smaller than in the measured structure from which it began. The calculation leaves out thermal and zero-point expansion."]}, "run_times": {"this_property": ["HSE06 single point with band energies (76 atoms, 12 k-points, bands at 5 k-points): 52 s on 32 vCPUs (Intel Xeon).", "r²SCAN single point, 2 runs (76 atoms): 21 s (16 k-points) and 55 s (72 k-points) on 16 vCPUs (Intel Xeon).", "r²SCAN single point with band energies, 3 runs (76 atoms, 16 k-points): from 12 s (bands at 15 k-points) to 30 s (bands at 76 k-points) on 16 vCPUs, summing to 62 s.", "r²SCAN+SOC single point with band energies (76 atoms, 16 k-points, with a search for the band edges over many further k-points): 23 s on 16 vCPUs (AMD EPYC).", "Together these used 71 vCPU-minutes.", "Of these, the runs added for a study of the band edges with spin–orbit coupling (methods run: r²SCAN, r²SCAN+SOC) used 43 vCPU-minutes.", "A calculation may also rest on runs that weren't added for it."]}}